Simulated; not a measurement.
{"material": "amorphous Si₉₅Y₅ oxynitride with 81% N", "family": "silicate glasses and oxynitrides", "design": {"base": "Si", "second": "Y", "second_percent": 5, "third": null, "third_percent": 0, "fourth": null, "fourth_percent": 0, "nitrogen": 81}, "nominal_atomic_percent": {"N": 47.33, "O": 11.1, "Si": 39.49, "Y": 2.08}, "method": "One cell of this glass, which learned potentials quenched from the melt and DFT then relaxed. One cell's values scatter about the glass's. Springs kept the hot anions from pairing. So fast a quench leaves more disorder than a real glass has, and the composition may really crystallise or unmix. VASP then calculated the cells in r²SCAN+rVV10 at one k-point, without spin. A cell counts as relaxed if no force is over 0.15 eV/Å. A learned potential proposes how the ions follow a strain or a field, and directions in which it slides are pinned. That can leave one cell's modulus a fifth too high. The moduli are Voigt's averages, an upper bound. Neighbours are counted within 1.32 times the cation's usual distance to its three nearest anions, and their means are over the cations. The mean bond length averages each kind of bond's median. The formation energy is from the elements' crystals and molecules, whose runs had their own cutoff and k-meshes, with no correction. The electrons' responses are plain r²SCAN's. The spectrum is of independent electrons on a finer mesh, with the empty bands raised by HSE06's shift. Tauc's line is fitted where α is 30,000 to 200,000 per cm, and no gap is given where it ends well below the cells' lowest transitions. The index is at 633 nm, from ε∞ in a finite field, with that spectrum's dispersion.", "check_against_measurements": {"summary": "Against measurements on dense films and bulk glasses of oxides and oxynitrides, this method's mean error, and its root-mean-square error in a change, were: density 1% low and 5% (45 cases); Young's modulus 18% low and 21% (29 cases); index 1% high and 3% (34 cases); dielectric constant κ 3% low and 37% (76 cases); Tauc gap 13% low and 23% (31 cases, and 1 with no value). Over amorphous materials of all sorts, they were 1% high and 2% for 50 bond lengths, and 1% high and 13% for 53 coordination numbers. No formation energy or thermal conductivity was compared.", "properties": {"density": {"bar": "met", "least_change_taken_as_resolved": "12%"}, "Young's modulus": {"bar": "missed, with an error in a change of 21% (23% among films), against a bar of 11% and 64% for predicting no change", "least_change_taken_as_resolved": "26%"}, "refractive index": {"bar": "missed, with an error in a change of 4.1% among films, against a bar of 3.5% and 19% for predicting no change", "least_change_taken_as_resolved": "7%"}, "dielectric constant κ": {"bar": "missed, with an error in a change of 37% (45% among films), against a bar of 15% and 90% for predicting no change", "least_change_taken_as_resolved": "45%"}, "Tauc gap": {"bar": "missed, with an error in a change of 23%, against a bar of 9% and 39% for predicting no change", "least_change_taken_as_resolved": "26%"}, "mean bond length": {"bar": "missed, with an error in a change of 2.7% among films, against a bar of 2% and 22% for predicting no change", "least_change_taken_as_resolved": "4%"}, "mean coordination number": {"bar": "missed, with an error in a change of 13% (15% among films), against a bar of 10% and 69% for predicting no change", "least_change_taken_as_resolved": "17%"}}}, "atoms_in_the_cell": {"N": 48, "O": 11, "Si": 40, "Y": 2}, "density_g_per_cm3": 3.129, "youngs_modulus_gpa": 231.563, "mean_coordination": 4.167, "mean_bond_length_angstrom": 1.78, "formation_energy_ev_per_atom": -1.435, "static_dielectric_constant": 8.417, "refractive_index": 1.98, "tauc_gap_ev": 4.86, "bulk_modulus_gpa": 156.298, "shear_modulus_gpa": 92.398, "electronic_dielectric_constant": 3.816, "hse06_gap_between_levels_at_gamma_ev": 4.452, "failures": [], "structure_from_the_learned_potential": {"cubic_cell_side_angstrom": 10.452, "positions_angstrom": {"N": [[8.317, 8.891, 0.836], [8.195, 0.943, 6.694], [8.554, 5.873, 1.339], [3.032, 8.717, 2.759], [6.762, 1.481, 1.406], [2.518, 0.472, 9.339], [8.037, 3.712, 2.299], [9.337, 0.906, 2.326], [6.788, 3.512, 6.736], [1.707, 5.348, 4.804], [5.216, 1.743, 5.291], [2.139, 8.024, 0.192], [0.239, 8.944, 2.422], [2.433, 2.834, 3.875], [2.07, 0.451, 3.816], [10.224, 5.054, 9.187], [3.837, 3.953, 5.956], [1.469, 4.012, 7.235], [9.877, 6.719, 3.759], [0.642, 2.609, 9.505], [0.268, 6.663, 6.931], [2.559, 1.448, 6.487], [7.774, 1.583, 4.127], [7.583, 1.96, 9.202], [1.68, 2.043, 1.32], [6.956, 7.114, 9.938], [0.083, 10.395, 0.018], [10.395, 1.747, 4.965], [0.106, 0.838, 7.604], [3.912, 3.006, 8.592], [1.284, 8.497, 5.026], [1.687, 9.12, 7.833], [9.196, 9.61, 4.653], [4.675, 0.359, 7.703], [5.27, 7.47, 3.942], [6.014, 3.975, 0.079], [9.24, 3.286, 7.178], [6.593, 9.707, 5.551], [3.941, 9.529, 5.37], [4.073, 8.355, 8.888], [8.055, 5.876, 7.546], [5.587, 7.801, 7.034], [1.681, 6.428, 2.009], [6.631, 9.668, 9.166], [5.093, 5.675, 8.418], [2.755, 6.746, 6.905], [5.435, 9.234, 1.242], [3.104, 5.052, 10.339]], "O": [[8.71, 8.756, 7.232], [6.226, 5.606, 2.324], [5.951, 4.728, 4.748], [8.567, 4.768, 4.799], [9.537, 7.497, 9.441], [4.362, 6.903, 1.397], [5.041, 1.358, 10.232], [3.906, 5.04, 3.368], [0.058, 4.502, 2.833], [4.088, 1.241, 2.102], [5.766, 10.393, 3.345]], "Si": [[10.234, 8.367, 4.03], [6.649, 6.488, 8.343], [7.969, 2.033, 2.451], [8.966, 5.129, 3.101], [1.53, 5.558, 6.494], [2.947, 3.203, 7.189], [5.348, 5.744, 3.63], [1.633, 1.69, 4.854], [5.361, 9.293, 8.197], [6.676, 8.785, 0.12], [0.131, 3.669, 8.364], [5.463, 0.439, 1.827], [1.635, 0.361, 7.729], [2.572, 9.01, 9.34], [4.615, 8.182, 2.37], [4.159, 0.641, 6.112], [6.414, 0.71, 4.6], [4.528, 4.472, 9.585], [7.132, 4.776, 1.27], [2.614, 1.625, 2.603], [8.535, 7.219, 0.292], [9.308, 0.754, 4.013], [8.158, 4.553, 6.357], [9.669, 6.335, 8.27], [5.47, 3.449, 5.677], [4.158, 6.998, 7.792], [0.855, 5.851, 3.421], [6.451, 2.263, 10.368], [4.046, 1.336, 8.994], [8.204, 9.704, 6.09], [1.112, 1.283, 10.403], [5.399, 8.491, 5.361], [1.641, 8.201, 1.822], [2.947, 6.463, 0.75], [1.433, 7.931, 6.659], [9.728, 1.721, 6.513], [9.686, 9.938, 1.393], [7.649, 2.326, 7.619], [2.992, 4.293, 4.46], [2.595, 9.369, 4.263]], "Y": [[0.915, 4.193, 0.649], [8.881, 10.178, 8.914]]}}, "structure_relaxed_by_dft": {"cubic_cell_side_angstrom": 10.449, "positions_angstrom": {"N": [[8.315, 8.886, 0.835], [8.192, 0.935, 6.694], [8.571, 5.866, 1.338], [3.03, 8.712, 2.759], [6.752, 1.484, 1.412], [2.52, 0.479, 9.332], [8.049, 3.705, 2.284], [9.333, 0.9, 2.322], [6.778, 3.507, 6.746], [1.726, 5.359, 4.806], [5.211, 1.753, 5.29], [2.139, 8.023, 0.194], [0.237, 8.931, 2.426], [2.433, 2.841, 3.869], [2.073, 0.458, 3.813], [10.217, 5.062, 9.179], [3.834, 3.958, 5.956], [1.457, 3.999, 7.224], [9.872, 6.707, 3.768], [0.614, 2.621, 9.523], [0.27, 6.658, 6.932], [2.554, 1.446, 6.479], [7.772, 1.578, 4.12], [7.603, 1.949, 9.212], [1.672, 2.063, 1.318], [6.954, 7.104, 9.946], [0.096, 10.382, 0.025], [10.392, 1.743, 4.971], [0.114, 0.858, 7.62], [3.911, 3.003, 8.584], [1.286, 8.496, 5.025], [1.671, 9.12, 7.832], [9.188, 9.602, 4.646], [4.681, 0.367, 7.694], [5.268, 7.473, 3.934], [6.02, 3.973, 0.076], [9.228, 3.284, 7.179], [6.587, 9.704, 5.544], [3.932, 9.525, 5.367], [4.065, 8.369, 8.873], [8.049, 5.87, 7.544], [5.585, 7.802, 7.029], [1.675, 6.421, 2.007], [6.634, 9.658, 9.155], [5.089, 5.674, 8.418], [2.753, 6.748, 6.913], [5.428, 9.235, 1.24], [3.094, 5.04, 10.332]], "O": [[8.713, 8.734, 7.215], [6.247, 5.611, 2.326], [5.95, 4.741, 4.759], [8.562, 4.755, 4.798], [9.536, 7.504, 9.432], [4.36, 6.895, 1.395], [5.051, 1.347, 10.222], [3.92, 5.025, 3.351], [0.07, 4.488, 2.851], [4.078, 1.254, 2.082], [5.753, 10.407, 3.344]], "Si": [[10.231, 8.358, 4.035], [6.647, 6.473, 8.35], [7.966, 2.025, 2.45], [8.966, 5.113, 3.102], [1.536, 5.553, 6.498], [2.942, 3.205, 7.186], [5.354, 5.748, 3.624], [1.631, 1.696, 4.851], [5.363, 9.291, 8.186], [6.668, 8.783, 0.118], [0.123, 3.67, 8.364], [5.451, 0.442, 1.818], [1.635, 0.366, 7.724], [2.564, 9.011, 9.336], [4.611, 8.179, 2.366], [4.156, 0.641, 6.104], [6.412, 0.717, 4.599], [4.526, 4.469, 9.583], [7.14, 4.779, 1.261], [2.609, 1.634, 2.599], [8.537, 7.214, 0.29], [9.311, 0.751, 4.011], [8.148, 4.547, 6.359], [9.659, 6.34, 8.258], [5.466, 3.455, 5.684], [4.158, 7.001, 7.792], [0.86, 5.847, 3.43], [6.459, 2.261, 10.366], [4.051, 1.335, 8.986], [8.197, 9.695, 6.083], [1.102, 1.292, 10.403], [5.388, 8.495, 5.359], [1.638, 8.196, 1.821], [2.944, 6.453, 0.746], [1.428, 7.93, 6.658], [9.726, 1.72, 6.519], [9.686, 9.927, 1.398], [7.643, 2.318, 7.625], [3.0, 4.295, 4.455], [2.589, 9.368, 4.26]], "Y": [[0.889, 4.209, 0.654], [8.885, 10.149, 8.91]]}}, "run_times": ["melt and quench on the learned potential PET-MAD-S 1.6 (with VASP's single points, to correct its pressure), 6 runs (99 to 101 atoms): 6,646 to 6,869 s each on 4 vCPUs (AMD EPYC).", "r²SCAN+rVV10 relaxation in VASP, 6 runs (99 to 101 atoms): 277 to 424 s each on 16 vCPUs (AMD EPYC, Intel Xeon).", "r²SCAN response to a field in VASP, 4 runs (99 to 101 atoms): 569 to 1,382 s each on 16 vCPUs (AMD EPYC, Intel Xeon).", "r²SCAN+rVV10 force constants in VASP, 4 runs (99 to 101 atoms): 339 to 445 s each on 16 vCPUs (AMD EPYC, Intel Xeon).", "r²SCAN+rVV10 elastic constants in VASP, 6 runs (99 to 101 atoms): 504 to 867 s each on 16 vCPUs (AMD EPYC, Intel Xeon).", "HSE06 levels in VASP, 4 runs (99 to 101 atoms): 116 to 256 s each on 16 vCPUs (Intel Xeon).", "r²SCAN optical spectrum in VASP, 4 runs (99 to 101 atoms): 300 to 907 s each on 16 vCPUs (AMD EPYC, Intel Xeon)."]}